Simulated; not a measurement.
{"formula": "Rb3Au3Sb2", "space_group": "R-3m", "property": "quasiparticle band gap", "method": {"name": "G₀W₀ from r²SCAN, without phonons or spin–orbit coupling, but for the values that name the coupling", "program": "dft", "known_error": "In our tests on 16 compounds of silver, whose filled d levels lie near the valence top, G₀W₀ from r²SCAN was 0.2 eV narrower than the measured gap on average."}, "notes": ["For the gap with spin–orbit coupling, each band edge is moved as the coupling moves it in r²SCAN.", "The DFT code gives the quasiparticle levels, and our own scripts extrapolate them in plane waves and k-points and interpolate them onto a denser mesh of k-points.", "Coordinates of k are in the reciprocal axes of the conventional cell."], "values": {"band_gap_eV": 1.85, "gap_type": "indirect", "valence_top_at": "zone-boundary point k = (0, 0.5, 1)", "conduction_bottom_at": "zone-boundary point k = (0, 0, 1.5)", "least_direct_gap_eV": 2.02, "least_direct_gap_at": "zone-boundary point k = (0, 0.5, 1)", "numerical_error_eV": 0.07, "quasiparticle_weight_at_valence_top": 0.76, "quasiparticle_weight_at_conduction_bottom": 0.79, "gap_between_the_same_states_in_r²SCAN_eV": 1.31, "gap_between_the_same_states_with_bare_exchange_eV": 5.6, "band_gap_with_spin_orbit_eV": 1.77, "least_direct_gap_with_spin_orbit_eV": 1.97}, "structure": {"cell": {"a": 6.406, "c": 21.78}, "sites": [["Rb", "3a", 0, 0, 0], ["Rb", "6c", 0, 0, 0.4198], ["Au", "9d", 0.5, 0, 0.5], ["Sb", "6c", 0, 0, 0.255]], "relaxed_in": "r²SCAN+rVV10", "starting_structure": "a measured one from the Crystallography Open Database"}, "ground_state": {"method": "r²SCAN+rVV10", "program": "dft", "energy_above_hull_meV_per_atom": 0, "band_gap_eV": 1.28, "band_gap_with_spin_orbit_eV": 1.19, "magnetic_order": "none"}, "notes_on_the_results": {"notes": ["G₀W₀ starts from r²SCAN without rVV10, whose gap on this structure is 1.31 eV.", "On 64 k-points, with the screening and the empty bands cut off at 100 eV, G₀W₀'s gap is an unconverged 1.61 eV. Extrapolating the mesh, from 32 and 64 points, changes that by +0.04 eV. Extrapolating the basis, by runs with harder PAW files and cutoffs of up to 260 eV on a coarser mesh, and by a remainder that is fitted to higher cutoffs in small cells, changes it by +0.20 eV. The numerical error is about ±0.07 eV, mostly from the basis."]}, "run_times": {"this_property": ["G₀W₀@r²SCAN quasiparticle energies with their ground state, 3 runs (8 atoms): from 16 s (32 k-points, 643 bands, 100 eV screening cutoff) to 30 s (4×4×4 k-mesh, 643 bands, 100 eV screening cutoff) on 16 vCPUs (AMD EPYC), summing to 67 s.", "G₀W₀@r²SCAN quasiparticle energies with their ground state, 3 runs (8 atoms, 4 k-points): from 12 s (643 bands, 100 eV screening cutoff) to 40 s (1,305 bands, 165 eV screening cutoff) on 4 vCPUs (AMD EPYC), summing to 74 s.", "r²SCAN+rVV10 single point with band energies, 2 runs (8 atoms, 50 k-points): 4 s (bands at 2 k-points) and 7 s (bands at 9 k-points) on 4 vCPUs (Intel Xeon 6975P-C).", "r²SCAN single point, 2 runs (8 atoms): 7 s (50 k-points) and 18 s (196 k-points) on 4 vCPUs.", "r²SCAN single point with band energies, 2 runs (8 atoms, 50 k-points): 14 s (bands at 49 k-points) and 19 s (bands at 35 k-points) on 4 vCPUs.", "r²SCAN+SOC single point with band energies (8 atoms, 50 k-points, with a search for the band edges over many further k-points): 44 s on 4 vCPUs (Intel Xeon Platinum 8124M).", "r²SCAN single point with band energies (8 atoms, 50 k-points, bands at 2 k-points): 4 s on 4 vCPUs (AMD EPYC 9R45).", "Together these used 31 vCPU-minutes."]}}